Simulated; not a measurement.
{"formula": "TiVMo2O6", "space_group": "R3", "property": "electric field gradients and quadrupole couplings", "method": {"name": "r²SCAN+U (U = 1.4 eV on Ti, 1 eV on V and 2.7 eV on Mo)", "program": "our DFT code", "known_error": "In our tests on 74 crystals, none a known magnet or with a U, 83 quadrupole couplings lay typically 10% from the measured ones, but small ones can be far off, and in four salts with nearly degenerate d orbitals Fe's Mössbauer splittings were mostly 1.6 to 3 times too large."}, "notes": ["The gradients are for atoms at rest. Vzz is the tensor's principal value of largest size. A coupling is the size of eQVzz/h, for the isotope's tabulated quadrupole moment Q (Stone, IAEA, INDC(NDS)-0833, 2021). A site's number counts its element's sites in the structure's order.", "The gradients are those of the magnetic state, whose order, uneven filling of the orbitals or slight distortion can give a site a gradient or an asymmetry that the structure's symmetry forbids. Where it makes a site's atoms differ, the largest is given. An NQR line leaves out the hyperfine field of that order, which would split it.", "The remaining notes are on the crystal's structure and ground state.", "In r²SCAN+U, our DFT code puts Mo₂O₃, of which our lists have no measured sample, 0.2 eV per Mo below a mixture of Mo and MoO₂, with the metal at its fitted energy. VASP, whose U acts on other orbitals, puts it 0.1 eV above. So the energy of a reaction in which trivalent Mo changes its valence is unsure by a few tenths of an eV per Mo, which can bear on the energy above the hull.", "The gap in r²SCAN+U may be too narrow, but a U on Mo or W can also open a gap in a crystal that is really a metal.", "r²SCAN+U can choose the wrong magnetic order, or give one to a crystal that really has none."], "caution": "Some of these results are doubtful; see the notes after them.", "values": {"sites": {"Ti": {"Vzz_1e21_V_per_m2": 0.96, "asymmetry": 0.0, "isotope": "49Ti", "quadrupole_coupling_size_MHz": 5.72, "highest_NQR_line_MHz": 1.23}, "V": {"Vzz_1e21_V_per_m2": 0.33, "asymmetry": 0.0, "Vzz_axis": "along c", "isotope": "51V", "quadrupole_coupling_size_MHz": 0.413, "highest_NQR_line_MHz": 0.089}, "Mo1": {"Vzz_1e21_V_per_m2": 1.14, "asymmetry": 0.0, "isotope": "95Mo", "quadrupole_coupling_size_MHz": 0.606, "highest_NQR_line_MHz": 0.182}, "Mo2": {"Vzz_1e21_V_per_m2": -1.35, "asymmetry": 0.0, "isotope": "95Mo", "quadrupole_coupling_size_MHz": 0.721, "highest_NQR_line_MHz": 0.216}, "O1": {"Vzz_1e21_V_per_m2": 2.93, "asymmetry": 0.99, "isotope": "17O", "quadrupole_coupling_size_MHz": 1.81, "highest_NQR_line_MHz": 0.481}, "O2": {"Vzz_1e21_V_per_m2": 3.46, "asymmetry": 0.93, "isotope": "17O", "quadrupole_coupling_size_MHz": 2.14, "highest_NQR_line_MHz": 0.574}}}, "structure": {"cell": {"a": 5.219, "c": 14.349}, "sites": [["Ti", "3a", 0, 0, 0], ["V", "3a", 0, 0, 0.4951], ["Mo", "3a", 0, 0, 0.3002], ["Mo", "3a", 0, 0, 0.8021], ["O", "9b", 0.0279, 0.3353, 0.0626], ["O", "9b", 0.0438, 0.6806, 0.5689]], "relaxed_in": "r²SCAN+U (U = 1.4 eV on Ti, 1 eV on V and 2.7 eV on Mo)", "starting_structure": "a calculated one from the Alexandria database"}, "ground_state": {"method": "r²SCAN+U", "program": "our DFT code", "energy_above_hull_meV_per_atom": 30, "magnetic_order": "ferrimagnetic"}, "notes_on_the_results": {"notes": ["By Löwdin's projections, V's d orbitals hold 3.53 electrons, and dxy + dx²−y² − (dxz + dyz)/2 − dz² is +0.01, with z along the axis of Vzz. These counts move charge from anions to cations, so they compare only between sites with like neighbours, and to about 0.03 electron. A positive imbalance makes Vzz more positive, but uneven p orbitals, which aren't counted, often outweigh it.", "Where the asymmetry is near 1, Vzz's sign and axis say little.", "The remaining notes are on the crystal's structure and ground state.", "The lowest calculated mixture of competing phases rests on the fitted energy of Mo, with which that metal's compounds are usually off by 0.1 eV for each of its atoms, and seldom by over 0.3. Alloys and other metal-rich compounds of Mo are left out in r²SCAN+U, and one of them might lower the mixture."]}, "run_times": {"this_property": ["Our DFT code, r²SCAN+U single point with electric field gradients (10 atoms, 392 k-points, spin-polarised): 22 s on 16 vCPUs (AMD EPYC).", "Our DFT code, r²SCAN+U single point (10 atoms, 392 k-points, spin-polarised): 24 s on 16 vCPUs (AMD EPYC).", "Together these used 12 vCPU-minutes."]}}